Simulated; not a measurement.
{"film": "amorphous InGaZnO₄", "defect": "one H in an oxygen vacancy", "method": "Plane-wave PAW DFT in VASP 6.6.1, with the potentials In_d, Ga_d_GW, Zn, O and H, at 450 eV, in a periodic amorphous cell of about 72 metal atoms, made self-consistent at the one k-point (¼, ¼, ¼). Each run begins with a rough one in PBEsol, which in a charged cell gives a BRMIX warning, as it starts from neutral atoms. Every run is a single point at a structure that r²SCAN relaxed in our DFT code, in a cell that a learned potential had quenched. A defect's structure is a minimum from a search about one site. It needn't be the lowest there, nor its charge the stable one. The cell has one defect for about 100 O, and a uniform background cancels any charge. Its O are matched to the perfect film's by the least movement, which also names any vacant site, and a distance from the defect is from the nearest of that site and its H. r²SCAN and LAK are meta-GGAs, and HSE06 is a screened hybrid. A quadrupole coupling, as NMR sees it, is C_Q = eQV_zz/h, where V_zz is the largest principal value in size of the electric field gradient at the nucleus, with the atoms at rest and no spin. η is that tensor's asymmetry, from 0 to 1, and near 1 the sign of C_Q means little. Q is 2.85783 for ²H, −25.58 for ¹⁷O, 772 for ¹¹⁵In, 107 for ⁷¹Ga and 122 for ⁶⁷Zn, in mb (Pyykkö, Mol. Phys. 116, 1328, 2018), the last good to 8%. The cores are frozen, so their polarisation is left out. The atoms described are any H, any hydroxyl's O, the nearest metal to any H on metal and, where electrons are trapped, the nearby metal or pair of metals whose spheres gain most s electrons in r²SCAN. Beside an H, those must also match the metals that hold the electrons in our DFT code. If that leaves no O or no metal, the most changed one is added, which is that within 4 Å whose 1s level the defect moves most, up or down. In, Ga and Zn count as bonded to O within 2.65, 2.35 and 2.5 Å, and to H within 2.45, 2.2 and 2.25, and H to O within 1.3.", "film's_making": "The film is modelled by 8 cubic, periodic and stoichiometric cells of 168 atoms, with no surface and no hydrogen of their own. A learned potential cooled each from a melt, at 10 K/ps from 1,900 to 700 K, at no pressure. r²SCAN relaxed the cells to zero pressure, though a cube keeps a shear stress of about 1 GPa, and aged them: it put a vacancy (neutral, and +2) or a proton at each O, or a hydride beside each metal atom, relaxed, undid that and relaxed again, and kept any form that was over 0.04 eV lower with no O–O or metal–metal bond. A wider search can still find lower ones. A sputtered or ALD film isn't made so, and its structure may differ.", "known_errors": "Against PySCF's r²SCAN with all electrons in 11 small molecules, the gradients at In, Ga and Zn were on average 10 to 12% too small with the usual potentials, and 2 to 4% with semicore ones, which free the next s and p shells. With either they were about 4% too small at O, and 3% too large at H. In four cells of amorphous InGaZnO₄, semicore potentials raised In's by 10%, Ga's by 9% and Zn's by 4%. No value here is corrected for that. In five defects' cells with the usual potentials, a cutoff of 600 eV or four k-points moved an element's in r²SCAN by under 1% on average. No larger cell was tried, and no second code has repeated a film.", "lab_check": "Against seven measured couplings of Zn, Ga and O in crystalline oxides and hydroxides, r²SCAN's median miss was 20%, which misses our bar of 15%, LAK's 20% and HSE06's 18%. r²SCAN's were 20 to 26% too small at three Ga, 43% at the one Zn, and up to 17% too large at three O. With semicore potentials, which we tried afterwards, its median miss was 18%. We found none at In or H, or in a film.", "series": "Quadrupole couplings: single H atoms in oxygen vacancies in amorphous InGaZnO₄", "cell": {"name": "cell 2, site 134", "atoms_with_no_defect": "In24 Ga24 Zn24 O96", "side_Å": 12.93, "film's_density_g/cm³": 5.84}, "charge": "−1", "hydrogen_is": "H on metal", "metals_about_the_vacant_site_in_the_perfect_film": "In3Zn", "atoms_within_4_Å_of_the_defect_or_described_below,_by_their_numbers_in_this_cell,_xyz_in_Å": "the vacant site: -0.09 0.05 0.87; H 167: 0.00 0.00 0.00; Zn 54: 1.50 0.00 -0.84; In 0: -1.35 -1.35 -0.13; O 88: 0.60 2.01 2.18; In 16: -0.15 2.45 0.33; O 106: 0.81 1.89 -1.44; O 80: 0.48 -2.53 0.14; O 151: -2.65 -0.28 1.20; In 9: 0.91 0.43 3.46; O 96: -1.99 1.93 -0.50; O 81: -1.73 -0.55 -2.19; Zn 70: -0.60 1.12 -2.56; O 161: 2.90 0.59 0.32; O 133: 1.80 -1.30 2.73; Ga 45: 0.71 -2.65 1.94; O 156: -1.20 0.30 3.75; O 90: -1.09 -2.49 2.33; O 137: 2.20 -1.50 -1.88; In 14: -2.52 -1.18 3.26; Ga 46: -3.58 0.97 0.21; Zn 67: 1.24 -3.36 -1.40; O 149: 0.53 -0.13 -3.89; O 119: -2.75 -2.86 -0.29; In 22: 3.79 -0.89 1.46", "about_this_form": ["A wider search in r²SCAN has since found a lower form at this site and charge.", "In r²SCAN this form's highest filled level lies over the conduction edge or within 0.3 eV of it, so in a larger cell the band may take its electrons.", "Its H is bonded as at charge +1, and metals nearby trap the two further electrons. Except in Ga-rich films with no In, such forms nearly always lie over their site's form at +1 in HSE06, even with the Fermi level at the conduction edge.", "The film doesn't go back once this defect is undone, so its changes include a lasting rearrangement."], "nuclei": [{"nucleus": "²H of atom 167", "is": "an H on metal", "neighbours_(and_how_many_O_each_metal_has)": "Zn at 1.72 Å (3 O), In at 1.91 Å (4 O); nearest O at 2.51 and 2.58 Å", "C_Q_MHz": {"r²SCAN": 0.047, "LAK": 0.049, "HSE06": 0.049}, "η": {"r²SCAN": 0.54, "LAK": 0.54, "HSE06": 0.55}}, {"nucleus": "¹⁷O of atom 133", "is": "the most changed O within 4 Å", "neighbours_(and_how_many_O_each_metal_has)": "Ga at 1.91 Å (4 O), In at 2.08 Å (5 O), Zn at 2.19 Å (4 O), In at 2.38 Å (3 O)", "from_the_defect_Å": 2.98, "in_the_perfect_film": "Ga at 1.86 Å (4 O), Zn at 1.99 Å (4 O), In at 2.02 Å (5 O)", "moved_from_there_Å": 0.26, "in_the_perfect_film_in_r²SCAN": {"C_Q_MHz": 5.1, "η": 0.63}, "C_Q_MHz": {"r²SCAN": 3.5, "LAK": 3.23, "HSE06": 3.7}, "η": {"r²SCAN": 0.61, "LAK": 0.6, "HSE06": 0.66}}, {"nucleus": "⁶⁷Zn of atom 54", "is": "the nearest metal to an H on metal", "neighbours": "O at 1.90, 1.96 and 2.10 Å; H at 1.72 Å; nearest metal Zn at 2.94 Å", "from_the_defect_Å": 1.72, "in_the_perfect_film": "O at 1.91, 2.00, 2.05 and 2.13 Å; nearest metal Ga at 3.07 Å", "moved_from_there_Å": 0.84, "in_the_perfect_film_in_r²SCAN": {"C_Q_MHz": 33.0, "η": 0.27}, "C_Q_MHz": {"r²SCAN": 23.7, "LAK": 24.0, "HSE06": 24.1}, "η": {"r²SCAN": 0.14, "LAK": 0.15, "HSE06": 0.14}}, {"nucleus": "¹¹⁵In of atom 22", "is": "a metal with a share of the trapped electrons", "neighbours": "O at 2.07, 2.18 and 2.38 Å; nearest metal Ga at 2.81 Å", "from_the_defect_Å": 4.03, "in_the_perfect_film": "O at 2.09, 2.13, 2.16, 2.18, 2.20 and 2.38 Å; nearest metal Zn at 3.03 Å", "moved_from_there_Å": 2.94, "s_electrons_gained_in_r²SCAN": 0.32, "in_the_perfect_film_in_r²SCAN": {"C_Q_MHz": 195, "η": 0.85}, "C_Q_MHz": {"r²SCAN": -436, "LAK": -450, "HSE06": -461}, "η": {"r²SCAN": 0.47, "LAK": 0.44, "HSE06": 0.45}}], "other_atoms_within_4_Å": {"columns": "the atom (and its neighbours), its distance from the defect in Å, C_Q in MHz in the perfect film in r²SCAN, the same here in r²SCAN, LAK and HSE06, and η here in r²SCAN", "rows": ["In 0 (4 O and 1 H, was 6 O) 1.91 -295 -246 -247 -257 0.95", "O 88 (In3, was In4) 2.45 -1.70 6.20 5.69 6.51 0.78", "In 16 (4 O, was 5 O) 2.45 188 -252 -248 -268 0.63", "O 106 (InGaZn2, was InGaZn) 2.51 3.46 2.98 2.90 3.11 0.38", "O 80 (InGaZn, was InGaZn2) 2.58 -2.81 5.10 4.81 5.31 0.43", "O 151 (In2Ga) 2.60 5.28 6.12 5.74 6.37 0.35", "In 9 (5 O) 2.81 -307 163 162 -173 0.98", "O 96 (InGa2) 2.82 5.18 4.55 4.28 4.73 0.15", "O 81 (In2GaZn) 2.84 2.31 2.19 2.13 2.18 0.20", "Zn 70 (4 O) 2.86 -17.5 18.1 18.5 18.6 0.79", "O 161 (InGaZn) 2.97 4.81 4.10 3.79 4.30 0.74", "Ga 45 (4 O) 3.02 -15.2 -17.6 -17.5 -18.4 0.41", "O 156 (In3) 3.10 4.95 6.19 5.66 6.47 0.14", "O 90 (In2Ga, was In3Ga) 3.10 3.67 3.81 3.52 4.02 0.66", "O 137 (GaZn3) 3.26 2.59 3.14 3.00 3.25 0.60", "In 14 (6 O) 3.63 196 222 219 233 0.49", "Ga 46 (5 O) 3.67 -21.8 -24.4 -24.6 -25.6 0.69", "Zn 67 (4 O) 3.85 -23.8 -25.3 -25.6 -26.5 0.66", "O 149 (InGaZn2) 3.93 -2.41 -2.31 -2.20 -2.38 0.46", "O 119 (In2Zn) 3.98 5.15 5.23 4.81 5.51 0.32"]}, "run_times": ["r²SCAN ground state, with core levels and field gradients, in VASP, 2 runs (168 atoms): 607 to 1,333 s each on 16 vCPUs (AMD EPYC).", "LAK ground state, with core levels and field gradients, in VASP (168 atoms): 796 s on 16 vCPUs (AMD EPYC).", "HSE06 ground state, with core levels and field gradients, in VASP (168 atoms): 2,136 s on 16 vCPUs (AMD EPYC)."]}